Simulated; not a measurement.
{"series": "Pb on Al's site in different crystals, at a charge of +1, as a scatterer of heat", "what_changes": "the host, in order of its own conductivity", "about": "These values are gathered from the members' own records, and the series may have further members that aren't given here. A pair of members is compared in the methods that have both. The methods disagree on it if two put it in opposite orders, each by more than any stated margin, and it's otherwise too close to tell if one is within that margin. Signs are counted likewise. A percentage is null where the mean size is within the margin. Agreement between methods doesn't show that they're right.", "quantities": [{"quantity": "the thermal resistivity that 1e20 defects per cm³ add at 300 K, in m K/kW", "methods_and_checks": ["Each value is from VASP's force constants in that method, our T-matrix for one defect, and phono3py's Boltzmann equation, with our own sum over the three lowest branches. HSE06 and PBEsol take part of their force constants from r²SCAN, so the three aren't independent. Scattering by free carriers is left out, and for dopants that give them the measured added resistivity is typically four times r²SCAN's. For other impurities r²SCAN's is typically off by a factor of 1.6, either way. Both missed our pass mark of 1.5. Defects nearly always lower the conductivity, so the tally of signs says little here."], "members": [{"member": "Al2O3", "r²SCAN": 13.2, "HSE06": 13.4, "PBEsol": 13.7}, {"member": "AlN", "r²SCAN": 5.87, "HSE06": 5.91, "PBEsol": 6.25}], "agreement": {"all methods": {"on_each_member's_sign": {"agree": 2, "disagree": 0}, "on_each_pair's_order": {"agree": 1, "disagree": 0}}, "HSE06 against r²SCAN": {"on_each_member's_sign": {"agree": 2, "disagree": 0}, "on_each_pair's_order": {"agree": 1, "disagree": 0}, "mean_difference": 0.12, "mean_absolute_difference_as_percent_of_the_mean_size": 1.3, "mean_absolute_difference_in_changes_between_members_as_percent_of_their_mean_size": 2.2}, "PBEsol against r²SCAN": {"on_each_member's_sign": {"agree": 2, "disagree": 0}, "on_each_pair's_order": {"agree": 1, "disagree": 0}, "mean_difference": 0.44, "mean_absolute_difference_as_percent_of_the_mean_size": 4.6, "mean_absolute_difference_in_changes_between_members_as_percent_of_their_mean_size": 1.6}}}, {"quantity": "the fall in the conductivity, as a mean over directions, at 300 K with 1e20 defects per cm³, in per cent", "methods_and_checks": ["Each value is from VASP's force constants in that method, our T-matrix for one defect, and phono3py's Boltzmann equation, with our own sum over the three lowest branches. HSE06 and PBEsol take part of their force constants from r²SCAN, so the three aren't independent. Scattering by free carriers is left out, and for dopants that give them the measured added resistivity is typically four times r²SCAN's. For other impurities r²SCAN's is typically off by a factor of 1.6, either way. Both missed our pass mark of 1.5. Defects nearly always lower the conductivity, so the tally of signs says little here."], "members": [{"member": "Al2O3", "r²SCAN": 33.9, "HSE06": 33.0, "PBEsol": 32.9}, {"member": "AlN", "r²SCAN": 66.6, "HSE06": 66.4, "PBEsol": 65.8}], "agreement": {"margin": 1.0, "all methods": {"on_each_member's_sign": {"agree": 2, "disagree": 0}, "on_each_pair's_order": {"agree": 1, "disagree": 0}}, "HSE06 against r²SCAN": {"on_each_member's_sign": {"agree": 2, "disagree": 0}, "on_each_pair's_order": {"agree": 1, "disagree": 0}, "mean_difference": -0.55, "mean_absolute_difference_as_percent_of_the_mean_size": 1.1, "mean_absolute_difference_in_changes_between_members_as_percent_of_their_mean_size": 2.1}, "PBEsol against r²SCAN": {"on_each_member's_sign": {"agree": 2, "disagree": 0}, "on_each_pair's_order": {"agree": 1, "disagree": 0}, "mean_difference": -0.9, "mean_absolute_difference_as_percent_of_the_mean_size": 1.8, "mean_absolute_difference_in_changes_between_members_as_percent_of_their_mean_size": 0.6}}}, {"quantity": "the guest's mean stiffness against being moved alone, as a change in per cent from that of the atom that it replaces", "methods_and_checks": ["Each value is from VASP's force constants in that method, our T-matrix for one defect, and phono3py's Boltzmann equation, with our own sum over the three lowest branches. HSE06 and PBEsol take part of their force constants from r²SCAN, so the three aren't independent. Scattering by free carriers is left out, and for dopants that give them the measured added resistivity is typically four times r²SCAN's. For other impurities r²SCAN's is typically off by a factor of 1.6, either way. Both missed our pass mark of 1.5."], "members": [{"member": "Al2O3", "r²SCAN": 51.0, "HSE06": 56.0, "PBEsol": 49.0}, {"member": "AlN", "r²SCAN": 8.0, "HSE06": 13.0, "PBEsol": 9.0}], "agreement": {"margin": 2.0, "all methods": {"on_each_member's_sign": {"agree": 2, "disagree": 0}, "on_each_pair's_order": {"agree": 1, "disagree": 0}}, "HSE06 against r²SCAN": {"on_each_member's_sign": {"agree": 2, "disagree": 0}, "on_each_pair's_order": {"agree": 1, "disagree": 0}, "mean_difference": 5.0, "mean_absolute_difference_as_percent_of_the_mean_size": 16.9, "mean_absolute_difference_in_changes_between_members_as_percent_of_their_mean_size": 0.0}, "PBEsol against r²SCAN": {"on_each_member's_sign": {"agree": 2, "disagree": 0}, "on_each_pair's_order": {"agree": 1, "disagree": 0}, "mean_difference": -0.5, "mean_absolute_difference_as_percent_of_the_mean_size": 5.1, "mean_absolute_difference_in_changes_between_members_as_percent_of_their_mean_size": 7.0}}}]}